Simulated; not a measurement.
{"formula": "Zn2SnS4", "space_group": "I-42m", "property": "Seebeck coefficient against doping and temperature", "of": {"carriers": "electrons"}, "method": {"name": "Boltzmann equation at a constant relaxation time, on r²SCAN's bands with spin–orbit coupling", "program": "The DFT code and BoltzTraP2 26.3.1", "known_error": "In our only tests with gaps over 1 eV in r²SCAN, on three oxides and TiCoSb, whose gaps reach 2.2 eV, it fell short of all 14 measured coefficients, typically by a third."}, "notes": ["BoltzTraP2 interpolated the bands from 188 k-points that symmetry leaves distinct, and misses further points near the edges by about 1 meV.", "Each mass is that of one parabolic band with as many electrons and the same conductivity or Seebeck coefficient.", "The values without an axis are for grains of all orientations side by side.", "While one sign of carrier conducts, the coefficient depends on how the relaxation time changes with energy, and not on its length. The second set of values has scattering in proportion to the density of states, which in doped crystals missed measurements by more, nearly always falling short, and sometimes had the wrong sign.", "Doping only moves the Fermi level in the static crystal's bands, which is crude at 10²¹ per cm³. Phonon drag and polarons are left out, and whether the crystal can be so doped or so heated isn't calculated.", "The remaining notes are on the crystal's structure and ground state.", "The gap in r²SCAN is typically 20 to 30% too narrow, by our tests."], "caution": "Some of these results are doubtful; see the notes after them.", "structure": {"cell": {"a": 5.428, "c": 10.711}, "sites": [["Zn", "4d", 0, 0.5, 0.25], ["Sn", "2a", 0, 0, 0], ["S", "8i", 0.2385, 0.2385, 0.3752]], "relaxed_in": "r²SCAN", "starting_structure": "a calculated one, made by putting other elements into a structure from the Materials Project or the Crystallography Open Database and relaxing it with the learned potential PET-OMat"}, "values": {"net_doping_per_cm3": [1e+18, 1e+19, 1e+20, 1e+21], "seebeck_coefficient_microvolt_per_K": {"300 K": [-332, -152, -44, null], "600 K": [-427, -236, -92, -72], "900 K": [-498, -305, -148, -95]}, "seebeck_coefficient_with_scattering_by_density_of_states_microvolt_per_K": {"300 K": [-277, -105, -11, null], "600 K": [-365, -175, -29, 67], "900 K": [-421, -227, -58, 59]}, "seebeck_coefficient_by_axis_microvolt_per_K": {"a": {"300 K": [-333, -153, -46, null], "600 K": [-430, -239, -97, -84], "900 K": [-505, -312, -158, -108]}, "c": {"300 K": [-330, -150, -40, null], "600 K": [-422, -230, -78, 6], "900 K": [-480, -286, -117, -8]}}, "conductivity_over_relaxation_time_1e18_per_ohm_m_s": {"300 K": [0.092, 0.89, 6.7, null], "600 K": [0.081, 0.79, 6.2, 26], "900 K": [0.067, 0.65, 5.2, 24]}, "conductivity_over_relaxation_time_by_axis_1e18_per_ohm_m_s": {"a": {"300 K": [0.098, 0.94, 7.3, null], "600 K": [0.087, 0.85, 6.8, 34], "900 K": [0.074, 0.72, 5.9, 31]}, "c": {"300 K": [0.081, 0.77, 5.4, null], "600 K": [0.069, 0.67, 4.8, 11], "900 K": [0.054, 0.53, 3.9, 9.5]}}, "fermi_level_above_the_conduction_band_bottom_eV": {"300 K": [-0.03, 0.05, 0.23, null], "600 K": [-0.13, 0.0, 0.21, 0.5], "900 K": [-0.25, -0.07, 0.16, 0.46]}, "conductivity_mass_in_electron_masses": {"300 K": [0.3, 0.32, 0.42, null], "600 K": [0.35, 0.36, 0.46, 1.1], "900 K": [0.42, 0.43, 0.54, 1.2]}, "seebeck_mass_in_electron_masses": {"300 K": [0.28, 0.29, 0.32, null], "600 K": [0.3, 0.3, 0.35, 1.2], "900 K": [0.35, 0.35, 0.43, 1.1]}, "highest_power_factor_over_relaxation_time_1e10_W_per_m_K2_s": {"300 K": 4.1, "600 K": 13, "900 K": 21}, "doping_at_that_power_factor_per_cm3": {"300 K": 7e+20, "600 K": 1e+21, "900 K": 1e+21}, "seebeck_coefficient_at_that_power_factor_microvolt_per_K": {"300 K": -41, "600 K": -72, "900 K": -95}, "with_a_coefficient_of_at_least_100_microvolt_per_K": {"highest_power_factor_over_relaxation_time_1e10_W_per_m_K2_s": {"300 K": 2.1, "600 K": 5.5, "900 K": 20}, "doping_at_that_power_factor_per_cm3": {"300 K": 1e+19, "600 K": 4e+19, "900 K": 7e+20}, "seebeck_coefficient_at_that_power_factor_microvolt_per_K": {"300 K": -136, "600 K": -136, "900 K": -100}}, "gap_of_these_bands_eV": 2.17}, "ground_state": {"method": "r²SCAN", "program": "dft", "energy_above_hull_meV_per_atom": 42, "magnetic_order": "none"}, "notes_on_the_results": {"notes": ["The bands have a gap of 2.17 eV, against a gap of 2.18 eV without spin–orbit coupling.", "Within 0.3 eV of their bottom, the conduction bands have minima at Γ (one valley).", "A null Seebeck coefficient at one doping is where the Fermi level would lie over 0.5 eV beyond the gap, which wasn't calculated.", "The highest power factor is sought among the dopings of 10¹⁷ to 10²¹ per cm³ that give the coefficient the carriers' own sign, and leave the Fermi level within 0.5 eV of the gap. At 300, 600 and 900 K it is still rising at one of those limits. At 300, 600 and 900 K its coefficient is under 100 μV/K in size, so the carriers' own conduction of heat would leave a poor thermoelectric."]}, "run_times": {"this_property": ["r²SCAN+SOC single point with band energies, 3 runs (7 atoms, 75 k-points): from 11 s (bands at 30 k-points) to 23 s (bands at 90 k-points) on 16 vCPUs (Intel Xeon), summing to 51 s.", "BoltzTraP2, band interpolation and Boltzmann transport (7 atoms, 12 bands, 188 irreducible k-points): 5 s on 4 vCPUs (AMD EPYC).", "BoltzTraP2, band interpolation and search for valleys (7 atoms, 12 bands, 188 irreducible k-points): 3 s on 4 vCPUs (AMD EPYC).", "Together these used 14 vCPU-minutes."]}}